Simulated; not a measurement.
{"material": "amorphous Al₅₁Ta₂₅Zr₂₄ oxide", "family": "amorphous high-κ oxides", "design": {"base": "Al", "second": "Zr", "second_percent": 24, "third": "Ta", "third_percent": 25, "fourth": null, "fourth_percent": 0, "nitrogen": 0}, "nominal_atomic_percent": {"Al": 17.77, "O": 65.16, "Ta": 8.71, "Zr": 8.36}, "method": "One cell of this glass, which learned potentials quenched from the melt and DFT then relaxed. One cell's values scatter about the glass's. Springs kept the hot anions from pairing. So fast a quench leaves more disorder than a real glass has, and the composition may really crystallise or unmix. VASP then calculated the cells in r²SCAN+rVV10 at one k-point, without spin. A cell counts as relaxed if no force is over 0.15 eV/Å. A learned potential proposes how the ions follow a strain or a field, and directions in which it slides are pinned. That can leave one cell's modulus a fifth too high. The moduli are Voigt's averages, an upper bound. Neighbours are counted within 1.32 times the cation's usual distance to its three nearest anions, and their means are over the cations. The mean bond length averages each kind of bond's median. The formation energy is from the elements' crystals and molecules, whose runs had their own cutoff and k-meshes, with no correction. The electrons' responses are plain r²SCAN's. The spectrum is of independent electrons on a finer mesh, with the empty bands raised by HSE06's shift. Tauc's line is fitted where α is 30,000 to 200,000 per cm, and no gap is given where it ends well below the cells' lowest transitions. The index is at 633 nm, from ε∞ in a finite field, with that spectrum's dispersion.", "check_against_measurements": {"summary": "Against measurements on dense films and bulk glasses of oxides and oxynitrides, this method's mean error, and its root-mean-square error in a change, were: density 1% low and 5% (45 cases); Young's modulus 18% low and 21% (29 cases); index 1% high and 3% (34 cases); dielectric constant κ 3% low and 37% (76 cases); Tauc gap 13% low and 23% (31 cases, and 1 with no value). Over amorphous materials of all sorts, they were 1% high and 2% for 50 bond lengths, and 1% high and 13% for 53 coordination numbers. No formation energy or thermal conductivity was compared.", "properties": {"density": {"bar": "met", "least_change_taken_as_resolved": "12%"}, "Young's modulus": {"bar": "missed, with an error in a change of 21% (23% among films), against a bar of 11% and 64% for predicting no change", "least_change_taken_as_resolved": "26%"}, "refractive index": {"bar": "missed, with an error in a change of 4.1% among films, against a bar of 3.5% and 19% for predicting no change", "least_change_taken_as_resolved": "7%"}, "dielectric constant κ": {"bar": "missed, with an error in a change of 37% (45% among films), against a bar of 15% and 90% for predicting no change", "least_change_taken_as_resolved": "57%"}, "Tauc gap": {"bar": "missed, with an error in a change of 23%, against a bar of 9% and 39% for predicting no change", "least_change_taken_as_resolved": "26%"}, "mean bond length": {"bar": "missed, with an error in a change of 2.7% among films, against a bar of 2% and 22% for predicting no change", "least_change_taken_as_resolved": "4%"}, "mean coordination number": {"bar": "missed, with an error in a change of 13% (15% among films), against a bar of 10% and 69% for predicting no change", "least_change_taken_as_resolved": "17%"}}}, "atoms_in_the_cell": {"Al": 17, "O": 64, "Ta": 9, "Zr": 8}, "density_g_per_cm3": 5.296, "youngs_modulus_gpa": 102.181, "mean_coordination": 5.147, "mean_bond_length_angstrom": 1.937, "formation_energy_ev_per_atom": -3.234, "static_dielectric_constant": 13.0, "refractive_index": 1.922, "tauc_gap_ev": 5.207, "bulk_modulus_gpa": 76.986, "shear_modulus_gpa": 39.952, "electronic_dielectric_constant": 3.586, "hse06_gap_between_levels_at_gamma_ev": 5.191, "failures": [], "structure_from_the_learned_potential": {"cubic_cell_side_angstrom": 10.657, "positions_angstrom": {"Al": [[0.136, 5.957, 1.126], [5.644, 4.457, 2.246], [3.563, 1.009, 5.612], [5.899, 5.766, 8.485], [9.305, 4.075, 5.453], [4.175, 7.803, 4.809], [5.537, 1.147, 7.994], [10.257, 3.691, 2.605], [8.331, 7.185, 9.781], [4.322, 8.897, 1.861], [3.01, 6.214, 2.519], [6.179, 2.224, 0.256], [3.142, 6.55, 7.181], [7.925, 10.122, 8.937], [0.985, 5.443, 5.063], [9.994, 8.851, 0.667], [10.365, 8.401, 3.62]], "O": [[4.836, 6.802, 7.468], [0.019, 4.028, 4.288], [8.565, 5.659, 4.891], [8.788, 8.946, 9.975], [0.153, 1.249, 5.187], [10.011, 6.458, 10.267], [8.716, 0.933, 8.431], [5.153, 8.971, 5.632], [7.084, 4.725, 7.596], [7.807, 7.066, 0.946], [7.003, 1.379, 2.837], [4.688, 6.122, 4.866], [2.46, 6.827, 8.873], [7.201, 0.665, 0.162], [4.978, 3.68, 3.696], [10.384, 5.237, 6.496], [0.938, 8.903, 10.534], [3.965, 8.124, 0.31], [2.039, 1.835, 2.583], [9.424, 5.217, 2.237], [2.76, 7.759, 5.899], [6.018, 9.267, 2.077], [2.766, 2.972, 10.6], [8.219, 9.268, 7.26], [1.311, 4.71, 9.455], [8.084, 0.406, 4.956], [9.433, 3.414, 9.538], [5.054, 0.986, 4.761], [0.489, 4.037, 1.118], [4.19, 5.254, 1.617], [9.189, 2.712, 6.62], [10.268, 9.251, 5.464], [0.556, 10.527, 7.495], [6.654, 1.745, 6.767], [2.416, 10.371, 5.338], [3.158, 10.568, 10.038], [7.118, 7.122, 6.103], [2.795, 2.535, 5.243], [1.054, 1.188, 10.555], [6.696, 7.215, 9.085], [2.348, 5.242, 3.821], [4.987, 4.061, 6.31], [10.287, 7.586, 1.944], [1.9, 6.284, 1.143], [6.128, 2.335, 9.162], [6.6, 5.716, 3.131], [0.588, 9.837, 3.079], [0.331, 7.043, 4.611], [3.691, 7.776, 3.087], [2.356, 5.2, 6.351], [3.854, 1.104, 7.417], [6.143, 10.199, 8.495], [0.504, 7.666, 7.301], [7.557, 3.471, 4.8], [1.128, 2.476, 8.279], [4.736, 1.618, 1.019], [3.262, 10.248, 1.969], [9.903, 1.981, 2.578], [2.612, 9.303, 8.0], [8.592, 8.056, 3.844], [9.089, 9.934, 1.746], [4.718, 4.939, 9.419], [6.592, 3.672, 1.058], [8.968, 6.691, 8.095]], "Ta": [[8.191, 6.598, 2.669], [0.575, 0.987, 3.441], [2.963, 1.156, 1.002], [3.666, 4.15, 5.022], [7.353, 10.54, 1.83], [2.591, 8.588, 9.811], [6.76, 1.7, 4.783], [1.383, 9.129, 6.338], [0.559, 2.996, 10.031]], "Zr": [[3.145, 4.945, 10.473], [0.198, 6.01, 8.368], [6.156, 8.48, 7.229], [9.398, 0.484, 6.502], [2.069, 0.784, 8.508], [7.946, 2.952, 8.186], [6.489, 5.274, 5.405], [9.181, 7.333, 6.11]]}}, "structure_relaxed_by_dft": {"cubic_cell_side_angstrom": 10.64, "positions_angstrom": {"Al": [[0.146, 5.939, 1.14], [5.646, 4.435, 2.23], [3.539, 1.004, 5.58], [5.878, 5.781, 8.478], [9.29, 4.08, 5.447], [4.18, 7.787, 4.795], [5.509, 1.16, 7.962], [10.32, 3.644, 2.619], [8.307, 7.177, 9.774], [4.324, 8.87, 1.835], [3.012, 6.205, 2.498], [6.197, 2.186, 0.26], [3.127, 6.549, 7.157], [7.869, 10.154, 9.016], [0.98, 5.458, 5.06], [9.988, 8.81, 0.665], [10.328, 8.429, 3.615]], "O": [[4.819, 6.793, 7.447], [0.043, 4.032, 4.305], [8.558, 5.668, 4.857], [8.76, 8.933, 9.98], [0.108, 1.286, 5.271], [10.015, 6.474, 10.27], [8.674, 0.958, 8.448], [5.141, 8.967, 5.625], [7.046, 4.744, 7.574], [7.811, 7.003, 0.946], [7.022, 1.413, 2.794], [4.669, 6.097, 4.856], [2.439, 6.812, 8.835], [7.224, 0.611, 0.141], [4.98, 3.641, 3.674], [10.352, 5.262, 6.483], [0.938, 8.891, 10.514], [3.982, 8.085, 0.286], [2.162, 1.876, 2.586], [9.453, 5.171, 2.254], [2.756, 7.76, 5.875], [6.013, 9.252, 2.078], [2.776, 2.933, 10.52], [8.187, 9.276, 7.287], [1.311, 4.68, 9.413], [8.031, 0.406, 4.938], [9.398, 3.452, 9.549], [5.022, 0.972, 4.718], [0.538, 4.025, 1.116], [4.184, 5.221, 1.611], [9.137, 2.745, 6.632], [10.193, 9.25, 5.456], [0.524, 10.482, 7.478], [6.628, 1.757, 6.738], [2.326, 10.414, 5.237], [3.157, 10.528, 9.984], [7.1, 7.117, 6.092], [2.739, 2.516, 5.188], [1.057, 1.176, 10.541], [6.674, 7.232, 9.069], [2.333, 5.247, 3.799], [4.95, 4.024, 6.288], [10.281, 7.561, 1.966], [1.905, 6.281, 1.122], [6.114, 2.321, 9.152], [6.588, 5.686, 3.127], [0.613, 9.852, 3.121], [0.343, 7.08, 4.624], [3.71, 7.75, 3.07], [2.349, 5.201, 6.322], [3.829, 1.102, 7.372], [6.1, 10.204, 8.496], [0.487, 7.669, 7.283], [7.543, 3.484, 4.794], [1.059, 2.444, 8.247], [4.756, 1.572, 0.996], [3.223, 10.19, 1.929], [10.069, 1.916, 2.655], [2.582, 9.289, 7.951], [8.559, 8.052, 3.825], [9.107, 9.896, 1.76], [4.718, 4.931, 9.411], [6.603, 3.649, 1.047], [8.943, 6.679, 8.105]], "Ta": [[8.201, 6.552, 2.688], [0.774, 0.985, 3.597], [2.964, 1.151, 0.99], [3.647, 4.133, 4.985], [7.371, 10.506, 1.849], [2.592, 8.576, 9.787], [6.722, 1.715, 4.745], [1.345, 9.101, 6.301], [0.546, 2.979, 10.006]], "Zr": [[3.136, 4.92, 10.446], [0.188, 6.014, 8.376], [6.153, 8.497, 7.231], [9.33, 0.486, 6.514], [2.045, 0.77, 8.479], [7.92, 2.972, 8.192], [6.473, 5.269, 5.415], [9.156, 7.336, 6.111]]}}, "run_times": ["melt and quench on the learned potential PET-MAD-S 1.6 (with VASP's single points, to correct its pressure), 6 runs (97 to 100 atoms): 5,666 to 6,826 s each on 4 vCPUs (AMD EPYC).", "r²SCAN+rVV10 relaxation in VASP, 6 runs (97 to 100 atoms): 208 to 1,193 s each on 16 vCPUs (AMD EPYC, Intel Xeon).", "r²SCAN response to a field in VASP, 4 runs (97 to 100 atoms): 681 to 1,094 s each on 16 vCPUs (AMD EPYC, Intel Xeon).", "r²SCAN+rVV10 force constants in VASP, 4 runs (97 to 100 atoms): 351 to 567 s each on 16 vCPUs (AMD EPYC).", "r²SCAN+rVV10 elastic constants in VASP, 6 runs (97 to 100 atoms): 543 to 970 s each on 16 vCPUs (AMD EPYC, Intel Xeon).", "HSE06 levels in VASP, 4 runs (97 to 100 atoms): 129 to 170 s each on 16 vCPUs (Intel Xeon).", "r²SCAN optical spectrum in VASP, 4 runs (97 to 100 atoms): 385 to 429 s each on 16 vCPUs (AMD EPYC, Intel Xeon)."]}